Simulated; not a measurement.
{"material": "amorphous SiO₂/largely crystalline HfO₂ with an oxide layer of 50% La and 50% W, at 10.9×10¹⁴ cations/cm²", "family": "thinner and thicker dipole layers between amorphous silica and largely crystalline hafnia", "design": {"dopant": "W", "codopant": "La", "share": 50, "cations": 12}, "added_cations_1e14_per_cm2": {"La": 5.44, "W": 5.44}, "method": "Learned potentials made this structure. NEP89 quenched the two films, and PET-MAD relaxed them, and then, with every mass set to 25 u, melted the middle of the stack at 5000 K, held it at 3200 K for 4.5 ps, cooled it to 1400 K in 9 ps and then to 100 K, and relaxed it. r²SCAN at 500 eV (PAW, Γ point, dipole correction) then relaxed it for up to 12 steps, towards 0.12 eV/Å. Atoms tagged 0 stayed where the potentials put them, and those tagged 2 moved as one body. The undoped stacks' and crystalline oxides' values were calculated beforehand in the DFT code, with the same PAW files. A threshold shift is the vacuum step of a blank, which is the same stack with a layer of HfO₂, less this stack's. The blank's layer has as many cations as this one. What HSE06 adds to the blank is taken from a blank with eight. No cell was tested for whether bonds still join the silica to the hafnia.", "check_against_measurements": "At this dose the method failed its check. With La, Al and Y, mean shifts from the blank were 0.37 V off, where predicting no shift gives 0.29, though the three came out in the measured order. From the stack with no layer, which wasn't the check's zero, they were 0.20 V off. The measured values were interpolated or scaled from other doses, and the other elements and quantities are unchecked at this one. Measured with La alone, in other stacks: −55 mV for each 10¹⁴/cm² (Suarez-Segovia et al., IEEE Electron Device Letters), and −0.35 V from a cap of unknown dose (Sato et al., VLSI Symposium 2008). No measured shift was compared for W.", "limits": "There is no silicon channel, gate metal or fixed charge, and the layer was put at the interface by hand. The potentials have no explicit long-range electrostatics. PET-MAD's energies favour large dipoles more than r²SCAN's do, so it probably exaggerates differences between layers. The slab's free faces can set its gap. The melt's height is fixed by an assumed volume for each oxide, which the added thickness mostly repeats.", "note": "This is one small glass. Its step scatters from glass to glass by 0.6 to 1.2 V, depending on the layer, so only the mean of many is a prediction. A state's shares are as the DFT code divides it among the atoms, and another division would give other shares.", "zero_of_the_shifts": "The blank only adds HfO₂ to HfO₂, which should shift nothing, yet its vacuum step lies 0.41 ± 0.05 V from that of the stack with no layer, for an unknown cause. So the zero of these shifts is unsure by about that much, and those from the blank were mostly more negative than the measured ones.", "threshold_shift_of_all_cells_V": {"mean": -0.725, "standard_error": 0.071, "cells": 125, "mean_from_the_stack_with_no_layer": -0.318}, "r2SCAN": {"vacuum_step_hafnia_less_silica_eV": -2.167, "slab_gap_eV": 3.039, "highest_filled_state_shares": {"Si": 0.04, "O": 0.94, "Hf": 0.0, "W": 0.0, "La": 0.02}, "lowest_empty_state_shares": {"Si": 0.0, "O": 0.38, "Hf": 0.04, "W": 0.56, "La": 0.02}, "threshold_shift_V": 0.663, "largest_force_left_eV_per_angstrom": 0.103, "dopants": {"La": {"effective_coordination_number": 4.96, "oxygen_bond_angstrom": 2.408, "share_of_its_oxygens_on_Si": 0.16, "share_of_its_oxygens_on_Hf": 0.52}, "W": {"effective_coordination_number": 4.33, "oxygen_bond_angstrom": 1.822, "share_of_its_oxygens_on_Si": 0.19, "share_of_its_oxygens_on_Hf": 0.33}}, "Si_O_Si_bridges": 42, "oxygens_on_one_Si": 12, "O_O_bonds": 0}, "structure_from_the_learned_potentials": {"cell_angstrom": [10.5, 10.5, 32.0], "elements": "Si O Si O O O O O O Si O O Si O O O Si O O O Si O O O Si O O O O O Si O Si Si Si Si Si Si O O O O O Si Si O O O Si O O Si O Si Si O O Si O Si O O O O Si O O O O O Si O O Hf O O O O O O O O Hf Hf O Hf O O Hf O O O O O O O O O Hf Hf Hf Hf Hf Hf Hf O Hf O O O O O Hf Hf Hf Hf O O O Hf O O O Hf O O O Hf O O O O O Hf Hf O O O O Hf O Hf O O W O O O W O W O La La O O O La W O O O O O O W O O O O La La O W O O O O O O O O La", "tags": "001010011000010001111111000001010000111000110110110101100110010001101110211221221112112121212112221212111221111211212211222211222212122112121221111111111111111111111111111111111111111", "positions_angstrom": [[4.132, 8.754, 5.94], [2.688, 8.373, 5.238], [10.092, 9.726, 12.189], [7.721, 10.191, 6.301], [7.721, 7.15, 9.849], [3.812, 10.216, 6.548], [1.936, 1.716, 6.058], [4.391, 2.869, 10.287], [0.468, 8.705, 11.178], [5.612, 3.394, 6.652], [0.353, 2.418, 8.148], [10.269, 0.332, 6.654], [8.254, 7.881, 8.475], [9.512, 3.062, 10.289], [8.756, 3.938, 7.91], [3.432, 5.638, 8.358], [9.342, 2.672, 8.741], [2.072, 1.72, 10.759], [2.754, 7.302, 12.093], [5.519, 0.735, 17.323], [4.078, 7.784, 11.26], [6.472, 4.677, 10.243], [6.931, 2.036, 10.368], [1.401, 6.454, 10.052], [0.407, 1.832, 6.61], [3.043, 1.366, 8.327], [9.001, 9.326, 8.458], [4.945, 4.82, 6.228], [0.233, 7.231, 5.559], [0.371, 6.386, 12.524], [9.237, 6.753, 5.998], [3.53, 7.941, 9.744], [8.638, 3.799, 6.283], [2.546, 6.866, 8.983], [3.883, 5.871, 6.803], [1.753, 7.31, 6.085], [1.195, 7.26, 11.468], [2.614, 9.049, 19.685], [6.171, 0.588, 12.281], [9.83, 2.774, 5.782], [2.514, 5.866, 5.908], [5.71, 3.415, 8.256], [8.73, 0.0, 11.581], [1.918, 1.449, 12.371], [7.04, 8.724, 6.082], [9.651, 4.031, 18.993], [0.89, 5.613, 14.996], [8.46, 1.379, 8.263], [5.931, 3.208, 9.831], [9.775, 8.702, 13.416], [4.424, 7.41, 6.828], [6.78, 6.161, 10.76], [5.634, 8.903, 5.278], [7.513, 6.029, 13.737], [7.577, 1.249, 11.713], [9.16, 6.843, 7.621], [8.917, 5.226, 5.57], [3.424, 1.607, 9.877], [6.807, 7.374, 14.293], [3.354, 1.25, 6.759], [6.888, 8.104, 7.603], [8.188, 2.341, 12.695], [7.098, 3.296, 5.986], [4.581, 2.198, 6.247], [8.854, 0.055, 7.413], [4.282, 0.315, 10.4], [4.563, 9.018, 12.221], [1.863, 7.658, 7.705], [5.357, 6.813, 11.188], [7.254, 1.929, 15.488], [4.654, 0.14, 11.973], [8.114, 7.74, 5.335], [9.124, 1.504, 26.708], [7.65, 8.228, 16.027], [5.486, 4.237, 22.586], [6.315, 1.502, 26.758], [9.125, 5.006, 26.706], [5.374, 9.235, 22.588], [1.385, 3.253, 24.946], [3.88, 8.503, 26.709], [4.91, 1.536, 22.045], [5.73, 6.422, 19.056], [1.907, 6.58, 21.907], [10.419, 10.251, 26.335], [6.687, 3.615, 20.39], [3.789, 3.299, 22.56], [3.875, 1.509, 26.704], [2.464, 1.557, 23.087], [7.752, 1.504, 25.235], [3.916, 6.453, 21.412], [3.916, 6.752, 24.749], [2.823, 8.286, 23.038], [9.13, 8.505, 26.708], [0.772, 2.049, 18.918], [3.848, 3.713, 20.473], [3.872, 5.006, 26.71], [6.314, 5.002, 26.759], [3.91, 3.26, 24.749], [5.785, 8.331, 18.605], [5.169, 6.753, 26.335], [5.529, 5.281, 20.596], [2.503, 5.004, 25.233], [2.2, 3.481, 19.142], [7.421, 3.238, 22.248], [4.841, 7.359, 22.933], [6.635, 3.254, 24.945], [10.422, 6.753, 26.33], [9.377, 3.092, 21.528], [7.808, 8.584, 23.215], [8.311, 5.77, 20.565], [7.615, 1.163, 20.531], [9.161, 3.252, 24.751], [9.373, 2.045, 19.748], [8.415, 6.859, 22.386], [7.752, 5.004, 25.234], [3.761, 10.477, 22.547], [9.164, 10.252, 24.751], [1.065, 5.004, 26.756], [5.852, 3.731, 17.275], [7.21, 9.943, 21.632], [1.064, 1.502, 26.762], [6.321, 8.505, 26.76], [6.638, 10.252, 24.943], [5.164, 3.254, 26.333], [2.524, 4.901, 23.068], [5.978, 9.751, 20.048], [6.64, 6.755, 24.948], [5.172, 10.252, 26.333], [1.388, 10.254, 24.946], [3.914, 10.25, 24.752], [7.978, 4.976, 23.142], [9.164, 6.755, 24.748], [2.44, 4.396, 17.553], [2.507, 8.504, 25.235], [2.501, 1.504, 25.236], [8.43, 8.562, 20.889], [10.366, 6.458, 21.829], [1.391, 6.755, 24.941], [9.807, 2.216, 15.198], [10.415, 3.252, 26.335], [9.636, 7.669, 15.908], [7.756, 8.504, 25.236], [1.071, 8.502, 26.758], [7.795, 8.656, 17.994], [5.984, 5.046, 16.122], [1.331, 4.976, 20.423], [1.701, 7.937, 20.433], [3.103, 10.165, 20.761], [5.593, 1.325, 15.652], [8.473, 1.614, 17.905], [1.942, 0.762, 17.396], [1.638, 8.075, 14.655], [10.31, 1.336, 22.888], [5.53, 1.672, 19.474], [3.4, 0.813, 12.813], [0.008, 0.208, 16.958], [4.401, 5.826, 15.781], [9.797, 9.045, 19.113], [0.116, 7.15, 14.455], [1.546, 2.826, 13.126], [3.797, 8.504, 18.78], [2.937, 10.174, 16.434], [9.024, 5.792, 14.162], [7.811, 1.398, 23.094], [7.2, 6.161, 16.725], [9.019, 1.083, 16.22], [5.638, 8.412, 16.584], [7.593, 5.88, 12.13], [1.701, 2.022, 16.194], [10.141, 0.51, 20.874], [4.024, 8.408, 14.978], [2.457, 3.983, 15.27], [8.261, 10.084, 15.488], [9.99, 5.471, 19.966], [3.199, 1.672, 18.456], [6.375, 6.688, 21.873], [1.537, 9.822, 18.729], [6.654, 4.73, 14.417], [0.683, 0.392, 12.584], [10.222, 6.727, 18.789], [4.497, 2.647, 15.179], [5.277, 10.388, 14.666], [9.846, 3.776, 12.419]]}, "structure_after_r2SCAN": {"cell_angstrom": [10.5, 10.5, 32.0], "elements": "Si O Si O O O O O O Si O O Si O O O Si O O O Si O O O Si O O O O O Si O Si Si Si Si Si Si O O O O O Si Si O O O Si O O Si O Si Si O O Si O Si O O O O Si O O O O O Si O O Hf O O O O O O O O Hf Hf O Hf O O Hf O O O O O O O O O Hf Hf Hf Hf Hf Hf Hf O Hf O O O O O Hf Hf Hf Hf O O O Hf O O O Hf O O O Hf O O O O O Hf Hf O O O O Hf O Hf O O W O O O W O W O La La O O O La W O O O O O O W O O O O La La O W O O O O O O O O La", "tags": "001010011000010001111111000001010000111000110110110101100110010001101110211221221112112121212112221212111221111211212211222211222212122112121221111111111111111111111111111111111111111", "positions_angstrom": [[4.132, 8.754, 5.94], [2.688, 8.373, 5.238], [10.002, 9.776, 12.124], [7.721, 10.191, 6.301], [7.712, 7.158, 9.851], [3.812, 10.216, 6.548], [1.936, 1.716, 6.058], [4.328, 2.91, 10.282], [0.44, 8.756, 11.161], [5.612, 3.394, 6.652], [0.353, 2.418, 8.148], [10.269, 0.332, 6.654], [8.254, 7.881, 8.475], [9.48, 3.054, 10.288], [8.756, 3.938, 7.91], [3.432, 5.638, 8.358], [9.342, 2.672, 8.741], [2.007, 1.746, 10.732], [2.723, 7.342, 12.102], [5.312, 0.825, 17.238], [4.054, 7.82, 11.268], [6.375, 4.728, 10.234], [6.872, 2.083, 10.36], [1.394, 6.486, 10.063], [0.407, 1.832, 6.61], [3.043, 1.366, 8.327], [9.001, 9.326, 8.458], [4.945, 4.82, 6.228], [0.233, 7.231, 5.559], [0.324, 6.46, 12.531], [9.237, 6.753, 5.998], [3.528, 7.947, 9.745], [8.638, 3.799, 6.283], [2.546, 6.866, 8.983], [3.883, 5.871, 6.803], [1.753, 7.31, 6.085], [1.163, 7.312, 11.464], [2.42, 9.108, 19.616], [6.097, 0.64, 12.278], [9.83, 2.774, 5.782], [2.514, 5.866, 5.908], [5.71, 3.415, 8.256], [8.654, 0.048, 11.498], [1.82, 1.489, 12.338], [7.04, 8.724, 6.082], [9.481, 4.094, 18.897], [0.87, 5.871, 15.072], [8.46, 1.379, 8.263], [5.868, 3.247, 9.831], [9.586, 8.748, 13.315], [4.424, 7.41, 6.828], [6.749, 6.191, 10.759], [5.634, 8.903, 5.278], [7.458, 6.057, 13.71], [7.505, 1.283, 11.687], [9.16, 6.843, 7.621], [8.917, 5.226, 5.57], [3.375, 1.637, 9.875], [6.749, 7.427, 14.183], [3.354, 1.25, 6.759], [6.888, 8.104, 7.603], [8.112, 2.357, 12.692], [7.098, 3.296, 5.986], [4.581, 2.198, 6.247], [8.854, 0.055, 7.413], [4.225, 0.348, 10.408], [4.489, 9.07, 12.232], [1.863, 7.658, 7.705], [5.36, 6.883, 11.236], [7.077, 2.047, 15.434], [4.579, 0.19, 11.982], [8.114, 7.74, 5.335], [8.946, 1.526, 26.62], [7.461, 8.372, 15.888], [5.302, 4.271, 22.5], [6.136, 1.523, 26.67], [8.946, 5.028, 26.618], [5.202, 9.258, 22.469], [1.206, 3.274, 24.859], [3.702, 8.524, 26.621], [4.754, 1.582, 21.972], [5.529, 6.524, 18.973], [1.715, 6.618, 21.836], [10.241, 10.273, 26.247], [6.525, 3.722, 20.284], [3.614, 3.339, 22.468], [3.697, 1.531, 26.616], [2.293, 1.591, 22.998], [7.574, 1.525, 25.148], [3.729, 6.476, 21.339], [3.738, 6.774, 24.662], [2.648, 8.318, 22.968], [8.952, 8.526, 26.621], [0.574, 2.104, 18.882], [3.678, 3.743, 20.387], [3.694, 5.028, 26.622], [6.136, 5.024, 26.672], [3.731, 3.281, 24.662], [5.6, 8.423, 18.479], [4.991, 6.775, 26.247], [5.334, 5.351, 20.48], [2.325, 5.026, 25.146], [2.023, 3.532, 19.082], [7.209, 3.24, 22.133], [4.659, 7.388, 22.842], [6.457, 3.275, 24.858], [10.243, 6.775, 26.243], [9.197, 3.149, 21.458], [7.62, 8.602, 23.126], [8.15, 5.874, 20.44], [7.383, 1.324, 20.53], [8.983, 3.274, 24.664], [9.166, 2.126, 19.67], [8.222, 6.879, 22.285], [7.573, 5.025, 25.147], [3.61, 10.523, 22.462], [8.986, 10.273, 24.663], [0.887, 5.025, 26.669], [5.681, 3.836, 17.231], [7.041, 10.0, 21.534], [0.886, 1.524, 26.674], [6.143, 8.526, 26.673], [6.46, 10.274, 24.855], [4.986, 3.275, 26.245], [2.353, 4.934, 22.992], [5.843, 9.845, 19.934], [6.462, 6.776, 24.861], [4.994, 10.273, 26.246], [1.21, 10.275, 24.859], [3.736, 10.272, 24.664], [7.789, 4.993, 23.044], [8.986, 6.776, 24.661], [2.28, 4.452, 17.512], [2.329, 8.526, 25.147], [2.322, 1.525, 25.148], [8.252, 8.627, 20.794], [10.184, 6.494, 21.752], [1.212, 6.777, 24.853], [9.633, 2.391, 15.204], [10.237, 3.274, 26.247], [9.445, 7.812, 15.849], [7.578, 8.525, 25.148], [0.893, 8.523, 26.67], [7.596, 8.779, 17.869], [5.83, 5.137, 16.059], [1.16, 5.024, 20.359], [1.537, 7.976, 20.372], [2.908, 10.214, 20.704], [5.412, 1.433, 15.576], [8.24, 1.687, 17.86], [1.72, 0.838, 17.334], [1.425, 8.337, 14.538], [10.121, 1.366, 22.788], [5.344, 1.765, 19.374], [3.296, 0.848, 12.797], [-0.203, 0.307, 16.906], [4.251, 5.903, 15.658], [9.605, 9.072, 18.97], [-0.029, 7.29, 14.416], [1.453, 2.875, 13.089], [3.622, 8.596, 18.72], [2.706, 10.244, 16.372], [8.967, 5.834, 14.163], [7.639, 1.415, 23.026], [6.997, 6.3, 16.67], [8.819, 1.218, 16.162], [5.439, 8.504, 16.465], [7.579, 5.854, 12.109], [1.51, 2.119, 16.151], [9.873, 0.54, 20.772], [3.762, 8.512, 14.895], [2.286, 4.089, 15.216], [8.104, 10.227, 15.379], [9.828, 5.53, 19.873], [2.997, 1.727, 18.391], [6.185, 6.714, 21.779], [1.339, 9.877, 18.672], [6.57, 4.789, 14.385], [0.578, 0.443, 12.563], [10.098, 6.765, 18.682], [4.308, 2.75, 15.112], [5.114, 10.484, 14.607], [9.729, 3.821, 12.393]]}, "run_times": ["melt and quench of 2 cells with the learned potential PET-MAD, 64 runs (183 atoms): 2,870 to 6,989 s each on 4 vCPUs (AMD EPYC, Intel Xeon).", "r²SCAN relaxation, 127 runs (183 atoms): 169 to 1,057 s each on 16 vCPUs (AMD EPYC, Intel Xeon).", "HSE06 single point, 3 runs (183 atoms): 567 to 1,254 s each on 16 vCPUs (AMD EPYC, Intel Xeon)."]}